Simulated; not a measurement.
{"formula": "ZnS", "space_group": "P3m1", "property": "relaxed structure and formation energy", "method": {"name": "r²SCAN", "program": "dft", "known_error": "On compounds other than oxides and halides in our tests, it missed measured formation enthalpies by 0.06 eV per atom and volumes by 1.6% on average. Its competing phases and elements may have used any of our builds. Put on one zero, their energies agreed within 0.13 meV per atom in nine of ten, but about one magnetic run in fifty ended in another state."}, "notes": ["A learned potential took the relaxation's first steps, and DFT finished it. No distortion of lower symmetry was looked for, except any that an order of spins or orbitals brings, so the crystal may be unstable against one.", "The hull is built from a list of measured and predicted phases of these elements, in the same method. Most of those were relaxed by a learned potential and then loosely by DFT, which in a few left the potential's cell as it was.", "A label such as Zn1 counts that element's sites, in the structure's order.", "The formation energy is relative to hcp Zn and orthorhombic S₈.", "The gap in r²SCAN is typically 20 to 30% too narrow, by our tests."], "structure": {"cell": {"a": 3.81, "c": 43.598}, "sites": [["Zn", "1a", 0, 0, 0], ["Zn", "1a", 0, 0, 0.143], ["Zn", "1a", 0, 0, 0.3572], ["Zn", "1a", 0, 0, 0.5714], ["Zn", "1a", 0, 0, 0.7143], ["Zn", "1b", "1/3", "2/3", 0.0715], ["Zn", "1b", "1/3", "2/3", 0.2857], ["Zn", "1b", "1/3", "2/3", 0.4287], ["Zn", "1b", "1/3", "2/3", 0.6428], ["Zn", "1b", "1/3", "2/3", 0.8572], ["Zn", "1c", "2/3", "1/3", 0.2143], ["Zn", "1c", "2/3", "1/3", 0.5], ["Zn", "1c", "2/3", "1/3", 0.7857], ["Zn", "1c", "2/3", "1/3", 0.9286], ["S", "1a", 0, 0, 0.0535], ["S", "1a", 0, 0, 0.1965], ["S", "1a", 0, 0, 0.4108], ["S", "1a", 0, 0, 0.6249], ["S", "1a", 0, 0, 0.7678], ["S", "1b", "1/3", "2/3", 0.1251], ["S", "1b", "1/3", "2/3", 0.3392], ["S", "1b", "1/3", "2/3", 0.4822], ["S", "1b", "1/3", "2/3", 0.6965], ["S", "1b", "1/3", "2/3", 0.9108], ["S", "1c", "2/3", "1/3", 0.2679], ["S", "1c", "2/3", "1/3", 0.5535], ["S", "1c", "2/3", "1/3", 0.8392], ["S", "1c", "2/3", "1/3", 0.9822]], "relaxed_in": "r²SCAN", "before_relaxation": {"source": "a calculated one from the Materials Project", "space_group": "P3m1", "cell": {"a": 3.808, "c": 43.599}, "sites": [["Zn", "1a", 0, 0, 0], ["Zn", "1a", 0, 0, 0.1429], ["Zn", "1a", 0, 0, 0.3571], ["Zn", "1a", 0, 0, 0.5715], ["Zn", "1a", 0, 0, 0.7143], ["Zn", "1b", "1/3", "2/3", 0.0714], ["Zn", "1b", "1/3", "2/3", 0.2856], ["Zn", "1b", "1/3", "2/3", 0.4287], ["Zn", "1b", "1/3", "2/3", 0.6428], ["Zn", "1b", "1/3", "2/3", 0.8571], ["Zn", "1c", "2/3", "1/3", 0.2142], ["Zn", "1c", "2/3", "1/3", 0.5002], ["Zn", "1c", "2/3", "1/3", 0.7856], ["Zn", "1c", "2/3", "1/3", 0.9287], ["S", "1a", 0, 0, 0.0535], ["S", "1a", 0, 0, 0.1964], ["S", "1a", 0, 0, 0.4108], ["S", "1a", 0, 0, 0.6249], ["S", "1a", 0, 0, 0.7678], ["S", "1b", "1/3", "2/3", 0.125], ["S", "1b", "1/3", "2/3", 0.3391], ["S", "1b", "1/3", "2/3", 0.4822], ["S", "1b", "1/3", "2/3", 0.6964], ["S", "1b", "1/3", "2/3", 0.9107], ["S", "1c", "2/3", "1/3", 0.2677], ["S", "1c", "2/3", "1/3", 0.5537], ["S", "1c", "2/3", "1/3", 0.8391], ["S", "1c", "2/3", "1/3", 0.9822]]}}, "values": {"formation_energy_eV_per_atom": -0.981, "energy_above_hull_meV_per_atom": 0, "cohesive_energy_eV_per_atom": 3.19, "band_gap_eV": 2.72, "gap_is_direct": true, "least_direct_gap_eV": 2.72, "density_g_per_cm3": 4.13, "volume_Å3_per_atom": 19.57, "magnetic_order": "none", "dimensions_of_bonding": 3, "is_polar": true, "nearest_neighbours_Å": {"Zn–S": 2.33}, "neighbours": {"Zn1, Zn2, Zn3, Zn4, Zn5, Zn6, Zn7, Zn8, Zn9, Zn10, Zn11, Zn12, Zn13 and Zn14": "4 S at 2.33 to 2.34 Å [ZnS₄ tetrahedron]", "S1, S2, S3, S4, S5, S6, S7, S8, S9, S10, S11, S12, S13 and S14": "4 Zn at 2.33 to 2.34 Å"}, "shortest_distances_of_other_pairs_Å": {"Zn–Zn": 3.81}, "lowest_mixture_of_other_formulas": [{"formula": "ZnS2", "space_group": "Pa-3", "share_of_atoms": 0.75, "formation_energy_eV_per_atom": -0.51, "structure_is_from": "the Materials Project"}, {"formula": "Zn", "share_of_atoms": 0.25}], "energy_above_that_mixture_meV_per_atom": -599}, "measured": ["Measured on ZnS (phase not stated): band gap 3.8 eV (298 K).", "Measured on ZnS (sphalerite, F-43m): band gap 3.6 eV.", "Measured on ZnS (zincblende, F-43m): band gap 3.8 eV (direct).", "Measured on ZnS (zincblende, F-43m): band gap 3.54 eV (300 K, direct).", "Measured on ZnS (sphalerite, F-43m): band gap 3.6 eV (at Γ).", "Measured on ZnS (zinc blende, F-43m): cohesive energy 609 kJ/mol.", "Measured on ZnS (phase not stated): cohesive energy 615.51 kJ/mol, or 3.1897 eV per atom (standard enthalpy of atomisation at 298 K).", "Measured on ZnS (sphalerite, F-43m): cohesive energy 3.17 eV per atom.", "Measured on ZnS (phase not stated): density 4.08 g/cm³ (CVD).", "Measured on ZnS (β, hexagonal 6mm, P63mc): density 4.1 g/cm³ (single crystal).", "Measured on ZnS (phase not stated): density 4.079 g/cm³ (300 K).", "Measured on ZnS (phase not stated): formation enthalpy -48.5 kcal/mol (298 K).", "Measured on ZnS (phase not stated): formation enthalpy -205.98 kJ/mol (298.15 K).", "Measured on ZnS (sphalerite, F-43m): formation enthalpy -206 kJ/mol (298 K).", "Measured on ZnS (4-layer polytype, P63mc): volume 19.81 Å³/atom (diffraction).", "Measured on ZnS (8-layer polytype, P63mc): volume 19.71 Å³/atom (diffraction)."], "notes_on_the_results": {"notes": ["Through its 4 S, each Zn shares corners with 12 Zn (Zn–S–Zn 109 to 110°).", "Another structure of this formula, a measured one (COD 9000107) in space group F-43m, lies 1 meV per atom below the crystal, which counts as a tie, and has nearly the same volume.", "No moments survive from a start with parallel spins.", "The band gap is direct, at Γ."]}, "run_times": {"relaxation_and_ground_state": ["The learned potential PET-MAD, first guess at the structure, which DFT may not use (28 atoms): 9 s on 4 vCPUs (Intel Xeon).", "r²SCAN single point, 2 runs (28 atoms): 13 s (100 k-points) and 19 s (36 k-points, spin-polarised) on 16 vCPUs (AMD EPYC).", "r²SCAN relaxation (28 atoms, 36 k-points, 4 steps): 13 s on 16 vCPUs (AMD EPYC).", "r²SCAN single point with band energies (28 atoms, 36 k-points, bands at 28 k-points): 22 s on 16 vCPUs (AMD EPYC).", "r²SCAN single point with band energies (28 atoms, 36 k-points, bands at 4 k-points): 24 s on 4 vCPUs (AMD EPYC).", "Together these used 20 vCPU-minutes."]}}